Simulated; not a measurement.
{"formula": "Bi", "space_group": "R-3m", "property": "relaxed structure and ground state", "method": {"name": "rev-vdW-DF2", "program": "VASP 6.6.1", "in_general": "The crystal is relaxed with density functional theory in VASP, a plane-wave PAW code, using rev-vdW-DF2, a nonlocal van der Waals functional, with spin. DFT starts from a learned potential's guess (PET-MAD or PET-OMat) where that lies near the starting structure, and from the starting structure too where the guess goes far. A few collinear magnetic orders are tried wherever a moment survives, and the relaxation keeps the starting symmetry unless such an order lowers it. All this is at 0 K, for perfectly ordered crystals, without zero-point energy, spin–orbit coupling or a Hubbard U. VASP gives the energies, forces and stresses, and our own optimiser moves the atoms and the cell, with the stress corrected for the finite cutoff."}, "values": {"volume_Å3_per_atom": 35.82, "density_g_per_cm3": 9.69, "formation_energy_eV_per_atom": 0.0, "band_gap_eV": 0.0, "magnetic_order": "none"}, "structure": {"cell": {"a": 4.571, "c": 11.877}, "sites": [["Bi", "6c", 0, 0, 0.235]], "relaxed_in": "rev-vdW-DF2", "starting_structure": "a measured one from the Crystallography Open Database", "before_relaxation": {"space_group": "R-3m", "cell": {"a": 4.546, "c": 11.862}, "sites": [["Bi", "6c", 0, 0, 0.2339]]}}, "measured": ["Measured at 298 K: a = 4.546 Å and c = 11.862 Å (Schiferl and Barrett, Journal of Applied Crystallography, 1969; COD 9009658). The relaxed volume is 1.2% larger. In the measured cell, the relaxed fractional coordinates put every atom within 0.02 Å of its measured place."], "notes_on_the_results": {"notes": ["Relaxed Bi: space group R-3m, 2 atoms in the primitive cell, 35.82 Å³ per atom, 9.69 g/cm³", "Neighbours: Bi has 6 Bi (3 at 3.10 and 3 at 3.52 Å) [octahedron, uneven bonds, angles 81 to 95°].", "The strongest bonds, judged by their lengths, form a three-dimensional network, which would be layers without the Bi–Bi bonds of 3.52 Å or more.", "Formation energy: 0.000 eV per atom, from rhombohedral Bi (space group R-3m).", "Magnetism: no moments survive from a start with parallel spins.", "Band gap (rev-vdW-DF2): none, as the valence and conduction bands overlap, by at least 0.33 eV. The density of states at the Fermi level, averaged over about 0.1 eV, is 0.09 per eV per atom."]}, "run_times": {"this_calculation": ["VASP, rev-vdW-DF2 single point (2 atoms, 4×4×4 k-mesh, spin-polarised, light settings): 9 s on 16 vCPUs (AMD EPYC).", "The learned potential PET-OMat, finite-difference Hessian to precondition DFT's relaxation, 3 runs (2 atoms): 8 to 13 s each on 4 vCPUs (AMD EPYC), summing to 30 s.", "VASP, rev-vdW-DF2 relaxation, 3 runs (2 atoms): from 32 s (5×5×5 k-mesh, 5 steps) to 51 s (320 k-points, 4 steps) on 16 vCPUs (AMD EPYC), summing to 2.0 min.", "VASP, rev-vdW-DF2 single point with band energies (2 atoms, 320 k-points, bands at 848 k-points): 3.0 min on 16 vCPUs (Intel Xeon).", "Together these used 85 vCPU-minutes."]}}